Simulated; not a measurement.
{"formula": "SrNi2Sb2", "space_group": "I4/mmm", "property": "shifts of the vibrations at Γ with pressure", "method": {"name": "harmonic modes at Γ, from force constants by perturbation theory in r²SCAN, in cells with 2% less and more volume, with the shape and atoms relaxed", "program": "The DFT code, with our own scripts for the modes and their slopes", "known_error": "In our only test on a metal, Sb, the slope was nearly twice the measured one, while in 14 insulators without moments, half of 62 measured slopes, all under 10 cm⁻¹ per GPa, were met within 0.4."}, "notes": ["A Grüneisen parameter is −d ln ν/d ln V, and a slope is that times the frequency over the bulk modulus, both at zero pressure and 0 K.", "A line whose frequency is imaginary or zero is given no shift.", "In our tests, two codes' Grüneisen parameters differed by up to 0.15 for lines above 170 cm⁻¹, and mostly by up to 0.4 for those from 90 to 150, and none under 90 was compared. For a line near 90 cm⁻¹ that pressure softens fast, they were −5.9 and −4.4.", "A negative frequency is an imaginary one.", "The k-points can move a metal's low modes far: in our tests a denser mesh raised one by half in one metal, and made a large imaginary one real in another.", "Wavevectors q are in the reciprocal axes of the conventional cell.", "The values leave out spin–orbit coupling."], "caution": "Some of these results are doubtful; see the notes after them.", "values": {"highest_mode_slope_cm-1_per_GPa": null, "highest_mode_gruneisen_parameter": null, "least_gruneisen_parameter_of_modes_from_50_cm-1": null, "modes": [{"frequency_cm-1": -50, "symmetry": "Eg", "allowed_in": "Raman", "gruneisen_parameter": null, "slope_cm-1_per_GPa": null, "kinetic_energy_and_motion": "Ni 50%, Sb 50%"}, {"frequency_cm-1": 111, "symmetry": "A2u", "allowed_in": "infrared", "gruneisen_parameter": null, "slope_cm-1_per_GPa": null, "kinetic_energy_and_motion": "Sr 80%, Sb 16%"}, {"frequency_cm-1": 117, "symmetry": "Eu", "allowed_in": "infrared", "gruneisen_parameter": null, "slope_cm-1_per_GPa": null, "kinetic_energy_and_motion": "Sr 80%"}, {"frequency_cm-1": 140, "symmetry": "B1g", "allowed_in": "Raman", "gruneisen_parameter": null, "slope_cm-1_per_GPa": null, "kinetic_energy_and_motion": "Ni 100%"}, {"frequency_cm-1": 155, "symmetry": "A1g", "allowed_in": "Raman", "gruneisen_parameter": null, "slope_cm-1_per_GPa": null, "kinetic_energy_and_motion": "Sb 100%"}, {"frequency_cm-1": 182, "symmetry": "A2u", "allowed_in": "infrared", "gruneisen_parameter": null, "slope_cm-1_per_GPa": null, "kinetic_energy_and_motion": "Ni 70%, Sb 30%; stretches Ni–Sb"}, {"frequency_cm-1": 208, "symmetry": "Eg", "allowed_in": "Raman", "gruneisen_parameter": null, "slope_cm-1_per_GPa": null, "kinetic_energy_and_motion": "Sb 50%, Ni 50%; stretches Ni–Sb"}, {"frequency_cm-1": 212, "symmetry": "Eu", "allowed_in": "infrared", "gruneisen_parameter": null, "slope_cm-1_per_GPa": null, "kinetic_energy_and_motion": "Ni 63%, Sb 36%; stretches Ni–Sb"}], "bulk_modulus_GPa": 73, "percent_change_of_axes_for_1_percent_of_volume": {"a": 0.28, "c": 0.44}}, "structure": {"cell": {"a": 4.433, "c": 10.82}, "sites": [["Sr", "2a", 0, 0, 0], ["Ni", "4d", 0, 0.5, 0.25], ["Sb", "4e", 0, 0, 0.359]], "relaxed_in": "r²SCAN", "starting_structure": "a calculated one from the Materials Project"}, "ground_state": {"method": "r²SCAN", "program": "dft", "energy_above_hull_meV_per_atom": 12, "magnetic_order": "none"}, "notes_on_the_results": {"notes": ["If it's really a metal, free electrons largely hide the infrared lines.", "An imaginary frequency means that in r²SCAN the crystal would distort along that vibration. Moving the atoms along the vibration at 50i cm⁻¹ would lower the space group to C2/m, or further, depending on how its components are combined.", "No shift counts as a value, since the structure is unstable as calculated.", "Its harmonic spectrum, by frozen waves, has a mode of 52i cm⁻¹ at q = (0, 0, 1/2), so the crystal may distort at 0 K, and all of this is for the undistorted structure.", "The remaining notes are on the crystal's structure and ground state.", "The crystal lies 12 meV per atom above another structure of this formula, one from our own calculations in space group C2/m."]}, "run_times": {"this_property": ["r²SCAN relaxation in a fixed cell, 5 runs (5 atoms, 864 k-points): from 13 s (1 step) to 16 s (2 steps) on 4 vCPUs (AMD EPYC), summing to 74 s.", "r²SCAN DFPT Γ-point phonons with their ground state, 3 runs (5 atoms, 864 k-points): 2.5 to 3.0 min each on 16 vCPUs (AMD EPYC), summing to 8.2 min.", "Together these used 2.3 vCPU-hours."]}}